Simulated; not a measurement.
{"material": "amorphous Si₉₄La₆ oxynitride with 70% N", "family": "silicate glasses and oxynitrides", "design": {"base": "Si", "second": "La", "second_percent": 6, "third": null, "third_percent": 0, "fourth": null, "fourth_percent": 0, "nitrogen": 70}, "nominal_atomic_percent": {"La": 2.44, "N": 41.54, "O": 17.8, "Si": 38.22}, "method": "One cell of this glass, which learned potentials quenched from the melt and DFT then relaxed. One cell's values scatter about the glass's. Springs kept the hot anions from pairing. So fast a quench leaves more disorder than a real glass has, and the composition may really crystallise or unmix. VASP then calculated the cells in r²SCAN+rVV10 at one k-point, without spin. A cell counts as relaxed if no force is over 0.15 eV/Å. A learned potential proposes how the ions follow a strain or a field, and directions in which it slides are pinned. That can leave one cell's modulus a fifth too high. The moduli are Voigt's averages, an upper bound. Neighbours are counted within 1.32 times the cation's usual distance to its three nearest anions, and their means are over the cations. The mean bond length averages each kind of bond's median. The formation energy is from the elements' crystals and molecules, whose runs had their own cutoff and k-meshes, with no correction. The electrons' responses are plain r²SCAN's. The spectrum is of independent electrons on a finer mesh, with the empty bands raised by HSE06's shift. Tauc's line is fitted where α is 30,000 to 200,000 per cm, and no gap is given where it ends well below the cells' lowest transitions. The index is at 633 nm, from ε∞ in a finite field, with that spectrum's dispersion.", "check_against_measurements": {"summary": "Against measurements on dense films and bulk glasses of oxides and oxynitrides, this method's mean error, and its root-mean-square error in a change, were: density 1% low and 5% (45 cases); Young's modulus 18% low and 21% (29 cases); index 1% high and 3% (34 cases); dielectric constant κ 3% low and 37% (76 cases); Tauc gap 13% low and 23% (31 cases, and 1 with no value). Over amorphous materials of all sorts, they were 1% high and 2% for 50 bond lengths, and 1% high and 13% for 53 coordination numbers. No formation energy or thermal conductivity was compared.", "properties": {"density": {"bar": "met", "least_change_taken_as_resolved": "12%"}, "Young's modulus": {"bar": "missed, with an error in a change of 21% (23% among films), against a bar of 11% and 64% for predicting no change", "least_change_taken_as_resolved": "26%"}, "refractive index": {"bar": "missed, with an error in a change of 4.1% among films, against a bar of 3.5% and 19% for predicting no change", "least_change_taken_as_resolved": "7%"}, "dielectric constant κ": {"bar": "missed, with an error in a change of 37% (45% among films), against a bar of 15% and 90% for predicting no change", "least_change_taken_as_resolved": "45%"}, "Tauc gap": {"bar": "missed, with an error in a change of 23%, against a bar of 9% and 39% for predicting no change", "least_change_taken_as_resolved": "26%"}, "mean bond length": {"bar": "missed, with an error in a change of 2.7% among films, against a bar of 2% and 22% for predicting no change", "least_change_taken_as_resolved": "4%"}, "mean coordination number": {"bar": "missed, with an error in a change of 13% (15% among films), against a bar of 10% and 69% for predicting no change", "least_change_taken_as_resolved": "17%"}}}, "atoms_in_the_cell": {"La": 3, "N": 41, "O": 19, "Si": 38}, "density_g_per_cm3": 3.211, "youngs_modulus_gpa": 186.81, "mean_coordination": 4.268, "mean_bond_length_angstrom": 1.833, "formation_energy_ev_per_atom": -1.66, "bulk_modulus_gpa": 128.923, "shear_modulus_gpa": 74.219, "failures": [], "structure_from_the_learned_potential": {"cubic_cell_side_angstrom": 10.69, "positions_angstrom": {"La": [[8.034, 4.716, 0.373], [4.645, 8.668, 8.76], [1.181, 9.186, 2.314]], "N": [[9.541, 3.506, 9.753], [4.335, 3.916, 3.145], [3.82, 2.213, 5.326], [1.675, 6.054, 6.881], [5.785, 4.28, 5.546], [9.886, 4.833, 2.302], [5.338, 1.304, 1.205], [6.841, 8.491, 7.559], [9.017, 0.994, 10.657], [5.992, 7.976, 2.766], [3.529, 2.488, 10.101], [10.085, 7.84, 6.783], [1.597, 7.935, 4.755], [6.397, 2.245, 3.879], [7.3, 9.364, 10.163], [7.521, 2.892, 7.119], [6.774, 5.235, 2.341], [1.712, 5.336, 3.499], [2.495, 0.608, 1.711], [1.475, 4.311, 9.152], [3.729, 4.173, 7.334], [9.364, 9.464, 8.915], [7.128, 9.595, 4.75], [10.008, 9.426, 4.271], [10.365, 6.18, 4.971], [1.124, 6.607, 1.064], [4.055, 6.169, 2.104], [3.534, 5.868, 5.079], [5.346, 7.484, 0.073], [2.415, 1.582, 7.778], [5.16, 10.544, 3.102], [9.744, 9.678, 1.285], [4.864, 1.558, 7.865], [8.522, 3.912, 4.662], [7.51, 0.554, 7.921], [1.052, 8.032, 9.04], [10.098, 1.604, 7.872], [7.934, 5.842, 6.633], [1.601, 3.578, 1.257], [2.96, 8.661, 7.05], [8.215, 0.927, 2.877]], "O": [[2.532, 10.453, 4.729], [10.079, 6.039, 9.671], [0.729, 10.109, 7.273], [5.348, 4.092, 0.574], [1.003, 1.566, 5.7], [8.72, 1.191, 5.333], [3.103, 6.473, 8.806], [0.918, 1.808, 10.071], [5.396, 6.329, 7.264], [10.141, 4.838, 7.378], [4.42, 8.68, 4.84], [3.704, 9.028, 1.59], [7.335, 6.561, 9.271], [7.945, 7.169, 1.047], [3.7, 10.47, 9.738], [6.389, 2.544, 9.701], [1.964, 2.341, 3.593], [8.352, 6.707, 3.71], [0.034, 1.459, 2.214]], "Si": [[4.071, 0.045, 1.749], [0.9, 1.04, 7.221], [5.048, 3.13, 4.46], [8.93, 9.926, 10.505], [7.439, 4.266, 6.041], [5.73, 9.177, 3.98], [7.218, 6.828, 2.571], [3.555, 1.157, 8.991], [6.268, 1.047, 2.66], [6.476, 1.922, 8.181], [0.855, 5.084, 2.004], [7.693, 9.608, 8.424], [0.64, 6.899, 10.243], [9.293, 5.327, 3.788], [1.72, 6.163, 5.077], [1.593, 2.001, 2.079], [4.712, 7.682, 1.608], [9.47, 0.667, 1.614], [6.937, 6.831, 7.628], [2.371, 1.404, 4.812], [1.931, 3.112, 10.335], [3.4, 5.338, 3.46], [10.623, 8.907, 8.017], [4.607, 5.279, 6.264], [8.078, 2.307, 4.143], [2.517, 5.08, 8.049], [3.713, 2.48, 6.992], [2.15, 7.431, 7.789], [8.609, 1.543, 7.034], [2.921, 8.959, 5.395], [10.563, 8.083, 5.103], [8.535, 10.224, 4.34], [10.464, 4.583, 8.931], [9.648, 6.162, 6.568], [5.104, 2.572, 0.08], [5.208, 4.867, 2.004], [10.016, 1.926, 9.615], [6.969, 7.702, 10.51]]}}, "structure_relaxed_by_dft": {"cubic_cell_side_angstrom": 10.69, "positions_angstrom": {"La": [[8.039, 4.718, 0.361], [4.646, 8.654, 8.737], [1.173, 9.188, 2.324]], "N": [[9.539, 3.513, 9.749], [4.342, 3.913, 3.137], [3.831, 2.211, 5.322], [1.68, 6.043, 6.876], [5.787, 4.283, 5.539], [9.88, 4.832, 2.296], [5.336, 1.309, 1.213], [6.846, 8.499, 7.545], [9.012, 1.006, 10.67], [5.985, 7.963, 2.772], [3.527, 2.476, 10.109], [10.087, 7.85, 6.786], [1.597, 7.938, 4.751], [6.406, 2.247, 3.873], [7.285, 9.377, 10.159], [7.514, 2.892, 7.112], [6.781, 5.236, 2.33], [1.707, 5.327, 3.504], [2.492, 0.6, 1.724], [1.478, 4.306, 9.15], [3.737, 4.173, 7.331], [9.364, 9.467, 8.927], [7.124, 9.608, 4.754], [10.016, 9.439, 4.267], [10.369, 6.19, 4.968], [1.125, 6.62, 1.082], [4.05, 6.161, 2.095], [3.535, 5.86, 5.073], [5.338, 7.493, 0.072], [2.418, 1.575, 7.771], [5.17, 10.531, 3.103], [9.739, 9.676, 1.286], [4.861, 1.549, 7.867], [8.53, 3.916, 4.668], [7.515, 0.556, 7.917], [1.048, 8.034, 9.043], [10.097, 1.609, 7.878], [7.936, 5.848, 6.628], [1.596, 3.581, 1.257], [2.946, 8.65, 7.046], [8.226, 0.926, 2.892]], "O": [[2.527, 10.451, 4.731], [10.079, 6.035, 9.684], [0.717, 10.118, 7.265], [5.362, 4.091, 0.565], [1.004, 1.58, 5.696], [8.725, 1.192, 5.344], [3.105, 6.473, 8.808], [0.917, 1.803, 10.075], [5.4, 6.327, 7.263], [10.143, 4.843, 7.376], [4.413, 8.673, 4.841], [3.698, 9.027, 1.605], [7.324, 6.573, 9.263], [7.941, 7.18, 1.044], [3.703, 10.45, 9.727], [6.389, 2.53, 9.7], [1.97, 2.35, 3.595], [8.36, 6.713, 3.704], [0.038, 1.455, 2.228]], "Si": [[4.074, 0.043, 1.763], [0.896, 1.048, 7.219], [5.053, 3.13, 4.455], [8.913, 9.932, 10.513], [7.437, 4.271, 6.041], [5.73, 9.166, 3.989], [7.222, 6.831, 2.57], [3.549, 1.15, 8.992], [6.272, 1.037, 2.667], [6.473, 1.915, 8.174], [0.852, 5.09, 2.005], [7.693, 9.609, 8.424], [0.631, 6.913, 10.26], [9.296, 5.327, 3.786], [1.72, 6.159, 5.074], [1.598, 2.005, 2.083], [4.705, 7.676, 1.608], [9.477, 0.665, 1.617], [6.94, 6.841, 7.615], [2.375, 1.407, 4.812], [1.933, 3.111, 10.338], [3.395, 5.327, 3.454], [10.622, 8.916, 8.026], [4.61, 5.28, 6.258], [8.086, 2.311, 4.149], [2.523, 5.075, 8.049], [3.719, 2.478, 6.989], [2.137, 7.421, 7.79], [8.612, 1.551, 7.04], [2.913, 8.952, 5.395], [10.563, 8.09, 5.106], [8.535, 10.224, 4.332], [10.471, 4.585, 8.929], [9.65, 6.169, 6.565], [5.102, 2.57, 0.079], [5.211, 4.866, 1.997], [10.012, 1.929, 9.623], [6.961, 7.712, 10.51]]}}, "run_times": ["melt and quench on the learned potential PET-MAD-S 1.6 (with VASP's single points, to correct its pressure), 6 runs (101 to 103 atoms): 4,637 to 9,542 s each on 4 vCPUs (AMD EPYC, Intel Xeon).", "r²SCAN+rVV10 relaxation in VASP, 6 runs (101 to 103 atoms): 264 to 541 s each on 16 vCPUs (AMD EPYC, Intel Xeon).", "r²SCAN response to a field in VASP, 4 runs (101 to 103 atoms): 661 to 1,997 s each on 16 vCPUs (AMD EPYC, Intel Xeon).", "r²SCAN+rVV10 force constants in VASP, 4 runs (101 to 103 atoms): 553 to 935 s each on 16 vCPUs (AMD EPYC, Intel Xeon).", "r²SCAN+rVV10 elastic constants in VASP, 6 runs (101 to 103 atoms): 620 to 1,241 s each on 16 vCPUs (AMD EPYC, Intel Xeon).", "HSE06 levels in VASP, 4 runs (101 to 103 atoms): 150 to 239 s each on 16 vCPUs (AMD EPYC, Intel Xeon).", "r²SCAN optical spectrum in VASP, 4 runs (101 to 103 atoms): 403 to 832 s each on 16 vCPUs (AMD EPYC, Intel Xeon)."]}